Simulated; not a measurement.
{"formula": "ZrTe3O8", "space_group": "Ia-3", "property": "the electronic and static permittivities, Born charges and optical vibrations at Γ", "method": {"name": "the dielectric response, starting from the crystal as relaxed in r²SCAN", "program": "our DFT code", "run_in": "r²SCAN", "as_run": ["Our DFT code calculated the response to a field and the vibrations at Γ by perturbation theory in r²SCAN, for the relaxed crystal."], "by_quantity": ["birefringence: r²SCAN, of the electrons alone, at long wavelengths; in size", "refractive index: r²SCAN, of the electrons alone, at long wavelengths"], "in_general": "Perturbation theory gives the electronic permittivity and, except in most magnets, the Born charges. Where it can't take the ground state's functional, another stands in. Harmonic vibrations give the ions' part. Against measurements, r²SCAN's electronic permittivity was typically 5% off (HSE06's 2%), at worst 31% high or 66% low, and the top frequency 3%. Across 120 crystals, r²SCAN's static permittivity was typically 4% off below 20, and 21% above. Our DFT code gives the electrons' response and force constants. A repeat uses VASP. Our own scripts take slopes where runs give only forces or Berry phases, impose symmetry and sum rules, find the modes, and apply Gonze and Lee's formulas."}, "notes": ["Our DFT code calculated the response to a field and the vibrations at Γ by perturbation theory in r²SCAN, for the relaxed crystal."], "caution": "Some of these results are doubtful; see the notes after them.", "values": {"electronic_permittivity": 4.35, "static_permittivity": null, "refractive_index": 2.085, "birefringence": 0, "lowest_optical_vibration_at_Γ_in_cm⁻¹": -74, "highest_vibration_at_Γ_without_the_longitudinal_shift_in_cm⁻¹": 874, "highest_vibration_at_Γ_with_the_longitudinal_shift_in_cm⁻¹": 874}, "structure": {"cell": {"a": 11.391}, "sites": [["Zr", "8a", 0, 0, 0], ["Te", "24d", 0.203, 0, 0.25], ["O", "16c", 0.1667, 0.1667, 0.1667], ["O", "48e", 0.0637, 0.1394, 0.5996]], "relaxed_in": "r²SCAN", "starting_structure": "a measured one from the Crystallography Open Database"}, "notes_on_the_results": {"notes": ["Electronic permittivity ε∞, with the ions held: 4.35. Well below the gap and above the vibrations, the mean gives a refractive index of 2.085.", "Born charges in e, as means over directions: Zr +6.11 (principal values +5.75, +5.75 and +6.82), Te +4.25 (principal values +2.72, +3.53 and +6.49), O1 −2.57 (principal values −3.37, −3.37 and −0.96), O2 −2.28 (principal values −4.07, −1.80 and −0.99).", "The static permittivity is too unsure to count as a result. A vibration at Γ is imaginary, at 74i cm⁻¹, so in r²SCAN the crystal would distort, unless zero-point motion or heat holds it. The ions' response holds only at a minimum. Moving the atoms along the vibration at 74i cm⁻¹ would lower the space group to Iba2 or R3, or further, depending on how its components are combined. From the electrons and the real vibrations alone, the static permittivity would be 18.0.", "Optical vibrations at Γ, without the longitudinal shift, run from 74i to 874 cm⁻¹, and number 141. Other imaginary ones lie at 69i cm⁻¹. The lowest one's kinetic energy is 84% Te and 11% O, and the highest one's 94% O. With the field that a long polar wave brings, the polar vibrations reach 816 cm⁻¹ at most, so the highest frequency is still the 874 of one that isn't polar."], "on_the_method": {"caveats": ["The static permittivity is too unsure to count as a result. A vibration at Γ is imaginary, at 74i cm⁻¹, so in r²SCAN the crystal would distort, unless zero-point motion or heat holds it.", "Other imaginary ones lie at 69i cm⁻¹."]}}, "run_times": {"this_calculation": ["Our DFT code, r²SCAN DFPT Γ-point phonons, permittivity and Born charges with their ground state (48 atoms, 3×3×3 k-mesh, further k-points of its own for the field's response): 2.7 min on 16 vCPUs (AMD EPYC)."]}}